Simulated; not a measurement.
{"formula": "TlU(PO4)2", "space_group": "P-3m1", "property": "electric field gradients and quadrupole couplings", "method": {"name": "r²SCAN+U (U = 1 eV on uranium)", "program": "dft", "known_error": "In our tests on 74 crystals, none a known magnet or with a U, 83 quadrupole couplings lay typically 10% from the measured ones, but small ones can be far off, and in four salts with nearly degenerate d orbitals Fe's Mössbauer splittings were mostly 1.6 to 3 times too large."}, "notes": ["The gradients are for atoms at rest. Vzz is the tensor's principal value of largest size. A coupling is the size of eQVzz/h, for the isotope's tabulated quadrupole moment Q (Stone, IAEA, INDC(NDS)-0833, 2021). A site's number counts its element's sites in the structure's order.", "Spin–orbit coupling is left out, which can move the gradients at and beside Tl and U. In our tests it moved some heavy elements' by next to nothing, and Bi's in Bi₂Se₃ by over half.", "We haven't compared a gradient at Tl with measurement, so the known error doesn't cover it.", "The gradients are those of the magnetic state, whose order, uneven filling of the orbitals or slight distortion can give a site a gradient or an asymmetry that the structure's symmetry forbids. Where it makes a site's atoms differ, the largest is given. An NQR line leaves out the hyperfine field of that order, which would split it.", "The remaining notes are on the crystal's structure and ground state.", "The ground state's moments on uranium are the spins alone, without the orbital moments that spin–orbit coupling brings. The real moments on uranium, and their order, may be quite different, or they may vanish.", "In our tests on UO₂, CeO₂ and CeF₃, the gap in r²SCAN+U was about 1 to 3 eV too narrow (against the measured gaps in Chen and Kaltsoyannis, J. Phys. Chem. C 126, 11426, 2022; Lukens et al., Chemical Science, 2023; and Itoh et al., Journal of Luminescence, 2009).", "With spin–orbit coupling a gap in r²SCAN+U is usually too narrow, so it needn't be nearer the real one than the gap without.", "r²SCAN+U can choose the wrong magnetic order, or give one to a crystal that really has none."], "caution": "The crystal's structure or ground state is in some doubt; see the notes after the results.", "structure": {"cell": {"a": 5.453, "c": 8.173}, "sites": [["Tl", "1a", 0, 0, 0], ["U", "1b", 0, 0, 0.5], ["P", "2d", "1/3", "2/3", 0.2678], ["O", "2d", "1/3", "2/3", 0.0871], ["O", "6i", 0.1815, 0.8185, 0.3437]], "relaxed_in": "r²SCAN+U (U = 1 eV on uranium)", "starting_structure": "a guess, made by putting other elements into another crystal's structure, and relaxing or resizing it with learned potentials"}, "values": {"sites": {"Tl": {"Vzz_1e21_V_per_m2": 4.7, "asymmetry": 0.0}, "U": {"Vzz_1e21_V_per_m2": null}, "P": {"Vzz_1e21_V_per_m2": -5.41, "asymmetry": 0.0}, "O1": {"Vzz_1e21_V_per_m2": 6.97, "asymmetry": 0.0, "Vzz_axis": "along c (towards a neighbouring P)", "isotope": "17O", "quadrupole_coupling_size_MHz": 4.32, "highest_NQR_line_MHz": 1.3}, "O2": {"Vzz_1e21_V_per_m2": 9.16, "asymmetry": 0.05, "Vzz_axis": "towards a neighbouring P", "isotope": "17O", "quadrupole_coupling_size_MHz": 5.67, "highest_NQR_line_MHz": 1.7}}}, "ground_state": {"method": "r²SCAN+U", "program": "dft", "energy_above_hull_meV_per_atom": 15, "magnetic_order": "ferromagnetic", "kind_of_order_is_decided_in_this_method": false}, "notes_on_the_results": {"notes": ["In 10²¹ V/m², Vzz comes out as −6.33 (asymmetry 0.00) at U. That isn't given as a value, since the f shell may be partly filled, and this calculation can't be relied on for which of its orbitals are filled.", "By Löwdin's projections, O1's p orbital along the axis of Vzz holds 1.57 electrons, and the two across it 1.73 each on average; O2's p orbital along the axis of Vzz holds 1.50 electrons, and the two across it 1.74 each on average. These counts move charge from anions to cations, so they compare only between sites with like neighbours, and to about 0.03 electron. In our tests such counts followed large changes of a gradient, but not always those of about 10%.", "The remaining notes are on the crystal's structure and ground state.", "The magnetic order is undecided, since the lowest states are too close to rank with confidence.", "The gap depends on the order: in r²SCAN+U and on the same k-points, another state, with opposed spins and no net moment, has a gap that is 0.07 eV wider.", "The electrons with a U may settle in several states, and this is the lowest that a search found in this cell."]}, "run_times": {"this_property": ["r²SCAN+U single point with electric field gradients (12 atoms, 288 k-points, spin-polarised): 12 s on 16 vCPUs (Intel Xeon).", "r²SCAN+U single point (12 atoms, 288 k-points, spin-polarised): 20 s on 16 vCPUs (Intel Xeon).", "Together these used 8.5 vCPU-minutes."]}}